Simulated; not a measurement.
{"formula": "KYBeF6", "space_group": "P2_1/m", "property": "phonon spectrum", "method": {"name": "harmonic phonons by finite displacements in r²SCAN", "program": "The DFT code for the forces and phonopy 4.13 for the interpolation, with our own scripts for the force constants and sums", "known_error": "In our tests of r²SCAN on insulators without moments, the highest optical frequency at Γ, without any longitudinal shift, was typically 1.3% from the measured one (91 crystals) and the entropy at 298 K 1.2% (62), with nine in ten within about 6 and 4%, but one soft polar mode was 30% too low."}, "notes": ["The force constants are from frozen waves at 8 distinct wavevectors, on a superlattice that is at least 11 Å across.", "The LO–TO splitting is from Born charges and ε∞ found by perturbation theory with r²SCAN.", "The optical frequencies at Γ are without the shift of the longitudinal modes.", "The sums over the modes are given whether or not the crystal survives to each temperature, and leave out anharmonicity and thermal expansion.", "An instability between the calculated wavevectors could be missed, as could a weak one to a uniform strain.", "The Debye temperature is that of a Debye spectrum with the same mean frequency, and can lie far from the usual one, which rests on the sound waves.", "The dispersion's lines are in the reciprocal axes of the conventional cell, and run from Γ up to the wave that doubles the primitive cell. A point with * is interpolated, which is least sure for the lowest branches, and can make a real mode imaginary. At ζ = 0 the longitudinal modes have their shift for that direction.", "Wavevectors q are in the reciprocal axes of the conventional cell.", "The remaining notes are on the crystal's structure and ground state.", "The gap of a halide in r²SCAN is typically 25 to 35% too narrow, by our tests."], "caution": "Some of these results are doubtful; see the notes after them.", "values": {"has_imaginary_modes": null, "highest_frequency_cm-1": 929, "optical_frequencies_at_gamma_cm-1": [59, 60, 98, 99, 107, 107, 114, 115, 121, 136, 145, 152, 155, 162, 172, 188, 196, 199, 200, 217, 220, 235, 235, 237, 239, 247, 252, 280, 294, 296, 322, 323, 336, 338, 371, 392, 394, 397, 401, 422, 428, 431, 459, 600, 621, 778, 784, 801, 807, 857, 858], "highest_longitudinal_frequency_at_gamma_cm-1": 929, "frequencies_at_zone_boundary_cm-1": {"q = (0, 0, 1/2)": [21, 71, 71, 73, 73, 95, 103, 106, 108, 113, 113, 120, 134, 141, 144, 145, 151, 173, 192, 194, 195, 204, 205, 208, 224, 243, 250, 260, 265, 270, 282, 293, 313, 319, 323, 332, 337, 375, 390, 394, 401, 424, 426, 428, 455, 456, 600, 623, 778, 783, 799, 825, 860, 908], "q = (1/2, 0, 0)": [44, 64, 71, 78, 86, 88, 98, 113, 117, 121, 122, 124, 127, 133, 150, 160, 160, 169, 179, 190, 196, 199, 208, 212, 218, 243, 250, 257, 262, 279, 284, 284, 286, 316, 326, 351, 354, 371, 383, 400, 401, 424, 424, 430, 434, 454, 607, 614, 782, 791, 796, 822, 876, 896], "q = (1/2, 0, 1/2)": [52, 54, 65, 72, 85, 87, 96, 109, 115, 115, 117, 120, 128, 139, 146, 158, 162, 169, 170, 189, 194, 204, 222, 225, 234, 237, 240, 245, 258, 282, 283, 283, 289, 317, 329, 350, 351, 371, 375, 387, 404, 423, 425, 432, 452, 455, 607, 615, 781, 781, 796, 825, 858, 916], "q = (1/2, 1/2, 1/2)": [73, 73, 84, 84, 96, 96, 104, 104, 118, 118, 129, 129, 140, 140, 154, 154, 166, 166, 179, 179, 186, 186, 209, 209, 224, 224, 251, 251, 275, 275, 294, 294, 320, 320, 332, 332, 354, 354, 381, 381, 401, 401, 435, 435, 458, 458, 608, 608, 783, 783, 802, 802, 891, 891], "q = (0, 1/2, 0)": [74, 74, 82, 82, 99, 99, 110, 110, 115, 115, 133, 133, 143, 143, 155, 155, 161, 161, 177, 177, 191, 191, 208, 208, 208, 208, 260, 260, 282, 282, 291, 291, 297, 297, 329, 329, 379, 379, 386, 386, 404, 404, 428, 428, 455, 455, 609, 609, 789, 789, 833, 833, 861, 861], "q = (0, 1/2, 1/2)": [76, 76, 78, 78, 82, 82, 106, 106, 122, 122, 128, 128, 145, 145, 154, 154, 164, 164, 175, 175, 204, 204, 209, 209, 218, 218, 253, 253, 276, 276, 291, 291, 299, 299, 322, 322, 378, 378, 388, 388, 399, 399, 431, 431, 449, 449, 611, 611, 797, 797, 822, 822, 859, 859], "q = (1/2, 1/2, 0)": [78, 78, 87, 87, 90, 90, 103, 103, 106, 106, 128, 128, 134, 134, 152, 152, 168, 168, 187, 187, 200, 200, 204, 204, 228, 228, 240, 240, 272, 272, 299, 299, 322, 322, 332, 332, 362, 362, 382, 382, 398, 398, 429, 429, 456, 456, 609, 609, 781, 781, 807, 807, 893, 893]}, "dispersion_cm-1": {"(ζ, 0, 0)": {"ζ = 0": [0, 0, 0, 59, 60, 98, 103, 107, 107, 114, 115, 136, 145, 146, 152, 155, 162, 172, 188, 199, 200, 203, 217, 232, 235, 235, 239, 239, 247, 252, 280, 294, 296, 323, 336, 338, 369, 371, 393, 394, 397, 422, 429, 429, 431, 460, 600, 621, 778, 784, 801, 841, 858, 897], "ζ = 1/4*": [28, 41, 64, 64, 72, 91, 99, 101, 114, 118, 121, 130, 137, 144, 150, 154, 160, 179, 188, 189, 198, 201, 211, 220, 227, 240, 241, 252, 255, 260, 282, 291, 294, 323, 329, 342, 361, 371, 387, 398, 402, 422, 426, 428, 433, 457, 603, 618, 780, 787, 799, 830, 869, 896], "ζ = 1/2": [44, 64, 71, 78, 86, 88, 98, 113, 117, 121, 122, 124, 127, 133, 150, 160, 160, 169, 179, 190, 196, 199, 208, 212, 218, 243, 250, 257, 262, 279, 284, 284, 286, 316, 326, 351, 354, 371, 383, 400, 401, 424, 424, 430, 434, 454, 607, 614, 782, 791, 796, 822, 876, 896]}, "(0, ζ, 0)": {"ζ = 0": [0, 0, 0, 60, 63, 98, 99, 107, 114, 115, 117, 121, 136, 145, 152, 156, 162, 172, 188, 196, 200, 203, 220, 225, 235, 235, 237, 247, 252, 267, 280, 294, 296, 322, 336, 338, 371, 391, 392, 394, 397, 401, 422, 431, 439, 459, 600, 621, 784, 801, 807, 857, 858, 861], "ζ = 1/4*": [36, 51, 75, 78, 81, 93, 98, 112, 115, 117, 124, 129, 130, 144, 145, 161, 163, 178, 180, 181, 193, 203, 206, 210, 221, 235, 243, 258, 269, 271, 282, 295, 296, 313, 332, 334, 374, 381, 390, 391, 400, 405, 422, 431, 447, 458, 602, 617, 784, 797, 815, 849, 858, 863], "ζ = 1/2": [74, 74, 82, 82, 99, 99, 110, 110, 115, 115, 133, 133, 143, 143, 155, 155, 161, 161, 177, 177, 191, 191, 208, 208, 208, 208, 260, 260, 282, 282, 291, 291, 297, 297, 329, 329, 379, 379, 386, 386, 404, 404, 428, 428, 455, 455, 609, 609, 789, 789, 833, 833, 861, 861]}, "(0, 0, ζ)": {"ζ = 0": [0, 0, 0, 59, 60, 98, 107, 107, 114, 115, 116, 122, 136, 145, 152, 155, 162, 172, 188, 198, 199, 200, 217, 235, 235, 237, 239, 247, 252, 265, 294, 295, 296, 323, 324, 336, 338, 371, 392, 394, 397, 422, 429, 431, 449, 463, 600, 621, 778, 784, 801, 825, 858, 909], "ζ = 1/4*": [32, 38, 51, 59, 73, 98, 104, 104, 110, 112, 114, 121, 140, 142, 151, 152, 155, 173, 190, 196, 199, 203, 207, 218, 225, 244, 251, 253, 254, 271, 288, 296, 301, 324, 325, 333, 338, 373, 390, 394, 399, 423, 428, 429, 451, 461, 600, 622, 778, 784, 800, 825, 860, 909], "ζ = 1/2": [21, 71, 71, 73, 73, 95, 103, 106, 108, 113, 113, 120, 134, 141, 144, 145, 151, 173, 192, 194, 195, 204, 205, 208, 224, 243, 250, 260, 265, 270, 282, 293, 313, 319, 323, 332, 337, 375, 390, 394, 401, 424, 426, 428, 455, 456, 600, 623, 778, 783, 799, 825, 860, 908]}}, "density_of_states": {"bin_width_cm-1": 50, "percent_of_modes": [1, 11, 16, 12, 10, 10, 7, 8, 8, 2, 0, 0, 4, 0, 0, 4, 3, 3, 1]}, "mean_frequency_cm-1": 312, "mean_frequency_by_element_cm-1": {"K": 112, "Y": 205, "Be": 725, "F": 294}, "debye_temperature_of_the_mean_frequency_K": 598, "widest_gap_cm-1": 153, "branch_groups": [{"branches": 46, "range_cm-1": [0, 463], "kinetic_energy_percent": {"F": 72, "K": 13, "Y": 13}}, {"branches": 2, "range_cm-1": [600, 623], "kinetic_energy_percent": {"F": 98}}, {"branches": 6, "range_cm-1": [776, 929], "kinetic_energy_percent": {"Be": 81, "F": 19}}], "zero_point_energy_meV_per_atom": 58.0, "vibrational_free_energy_meV_per_atom": {"50 K": 58, "100 K": 55, "200 K": 43, "298 K": 23, "600 K": -78, "1000 K": -268}, "vibrational_entropy_J_per_K_mol_atoms": {"50 K": 2.0, "100 K": 6.9, "200 K": 16.4, "298 K": 23.9, "600 K": 39.2, "1000 K": 51.5}, "isochoric_heat_capacity_J_per_K_mol_atoms": {"50 K": 4.3, "100 K": 10.3, "200 K": 17.0, "298 K": 20.1, "600 K": 23.4, "1000 K": 24.3}, "isochoric_specific_heat_at_298_K_J_per_g_K": 0.722, "mean_on_site_force_constant_N_per_m": {"K": 33, "Y": 282, "Be": 304, "F": 128}, "rms_displacement_along_one_axis_at_298_K_Å": null, "rms_displacement_along_one_axis_at_0_K_Å": null, "rms_displacement_by_axis_at_298_K_Å": null}, "structure": {"cell": {"a": 6.309, "b": 5.821, "c": 6.959, "beta": 112.8}, "sites": [["K", "2e", 0.0693, 0.25, 0.2073], ["Y", "2e", 0.3862, 0.25, 0.8203], ["Be", "2e", 0.7661, 0.25, 0.535], ["F", "2e", 0.5486, 0.25, 0.5815], ["F", "2e", 0.9845, 0.25, 0.7409], ["F", "4f", 0.2279, 0.5365, 0.5962], ["F", "4f", 0.319, 0.5019, 0.038]], "relaxed_in": "r²SCAN", "starting_structure": "a calculated one from the Materials Project"}, "ground_state": {"method": "r²SCAN", "program": "dft", "energy_above_hull_meV_per_atom": 0, "magnetic_order": "none"}, "notes_on_the_results": {"notes": ["The zone's boundary is listed only where a wave doubles the cell. The softest mode there has 93% of its kinetic energy on F. F moves furthest.", "A mode at Γ or on the zone's boundary is too soft, beside the calculation's noise, to be sure of its frequency or that it's real, so the displacements are unsettled and may be far off, and the sums at 50 to 200 K are less sure than the rest."]}, "run_times": {"this_property": ["r²SCAN single point, 33 runs (18 atoms, 48 k-points): 14 to 24 s each on 4 vCPUs (Intel Xeon), summing to 10 min.", "r²SCAN single point, 104 runs (36 atoms, 24 k-points): 10 to 34 s each on 16 vCPUs (Intel Xeon), summing to 29 min.", "r²SCAN DFPT permittivity and Born charges with their ground state (18 atoms, 36 k-points, further k-points of its own for the field's response): 17 s on 4 vCPUs (AMD EPYC 9R45).", "phonopy, phonon spectrum and thermal properties from given force constants (18 atoms): 7 s on 4 vCPUs (AMD EPYC).", "phonopy, phonon density of states from given force constants (18 atoms): 3 s on 4 vCPUs (AMD EPYC).", "phonopy, phonon dispersion from given force constants (18 atoms): 2 s on 4 vCPUs (AMD EPYC).", "Together these used 8.5 vCPU-hours."]}}